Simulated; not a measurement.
{"formula": "La3MgAl2O9", "space_group": "P-3m1", "property": "relaxed structure and formation energy", "method": {"name": "r²SCAN", "program": "dft", "known_error": "On oxides and halides in our tests, it missed measured formation enthalpies by 0.07 eV per atom and volumes by 1% on average. Its competing phases and elements may have used any of our builds. Put on one zero, their energies agreed within 0.13 meV per atom in nine of ten, but about one magnetic run in fifty ended in another state."}, "notes": ["A learned potential took the relaxation's first steps, and DFT finished it. No distortion of lower symmetry was looked for, except any that an order of spins or orbitals brings, so the crystal may be unstable against one.", "The hull is built from a list of measured and predicted phases of these elements, in the same method. Most of those were relaxed by a learned potential and then loosely by DFT, which in a few left the potential's cell as it was.", "The states at the Fermi level are averaged over about 0.1 eV.", "A label such as La1 counts that element's sites, in the structure's order.", "The formation energy is relative to double hcp La, hcp Mg, fcc Al and O₂ molecules.", "Our list of phases has no other structure of this formula, so none was compared.", "r²SCAN can give a metal moments that are too large, or that the real one lacks, and can choose the wrong order."], "caution": "Some of these results are doubtful; see the notes after them.", "values": {"formation_energy_eV_per_atom": -3.359, "energy_above_hull_meV_per_atom": 77, "cohesive_energy_eV_per_atom": 6.44, "band_gap_eV": 0.0, "states_at_fermi_level_per_eV_per_atom": 0.42, "unenhanced_sommerfeld_coefficient_mJ_per_K2_per_mol_of_atoms": 0.99, "density_g_per_cm3": 6.3, "volume_Å3_per_atom": 11.23, "magnetic_order": "ferromagnetic", "kind_of_order_is_decided_in_this_method": false, "net_moment_μB_per_formula_unit": 1.0, "dimensions_of_bonding": 3, "is_polar": false, "nearest_neighbours_Å": {"Al–O": 1.86, "Mg–O": 1.99, "La–O": 2.7}, "neighbours": {"La1": "12 O at 2.70 Å [LaO₁₂ cuboctahedron]", "La2": "12 O (9 at 2.70 and 3 at 2.74 Å) [LaO₁₂ cuboctahedron]", "Mg": "6 O at 1.99 Å [MgO₆ octahedron]", "Al": "6 O (3 at 1.86 and 3 at 1.89 Å) [AlO₆ octahedron]", "O1": "2 Al at 1.89 Å (180° apart) and 4 La (2 at 2.70 and 2 at 2.74 Å)", "O2": "1 Al at 1.86 Å, 1 Mg at 1.99 Å and 4 La at 2.70 Å"}, "shortest_distances_of_other_pairs_Å": {"La–Al": 3.3, "La–Mg": 3.3, "Al–Al": 3.79, "La–La": 3.79, "Mg–Al": 3.85}, "lowest_mixture_of_other_formulas": [{"formula": "LaAlO3", "space_group": "R-3c", "share_of_atoms": 0.667, "formation_energy_eV_per_atom": -3.617, "structure_is_from": "the Materials Project"}, {"formula": "La2O2(O2)", "space_group": "C2/m", "share_of_atoms": 0.2, "formation_energy_eV_per_atom": -3.141, "structure_is_by_analogy": true}, {"formula": "MgO", "space_group": "Fm-3m", "share_of_atoms": 0.133, "formation_energy_eV_per_atom": -2.973, "structure_is_from": "the Materials Project"}], "energy_above_that_mixture_meV_per_atom": 77}, "structure": {"cell": {"a": 5.402, "c": 6.667}, "sites": [["La", "1a", 0, 0, 0], ["La", "2d", "1/3", "2/3", 0.3381], ["Mg", "1b", 0, 0, 0.5], ["Al", "2d", "1/3", "2/3", 0.8389], ["O", "3e", 0.5, 0, 0], ["O", "6i", 0.1722, 0.8278, 0.6748]], "relaxed_in": "r²SCAN", "before_relaxation": {"source": "a calculated one from the Alexandria database", "space_group": "P-3m1", "cell": {"a": 5.443, "c": 6.701}, "sites": [["La", "1a", 0, 0, 0], ["La", "2d", "1/3", "2/3", 0.3392], ["Mg", "1b", 0, 0, 0.5], ["Al", "2d", "1/3", "2/3", 0.8384], ["O", "3e", 0.5, 0, 0], ["O", "6i", 0.1722, 0.8278, 0.6748]]}}, "notes_on_the_results": {"notes": ["Through its 12 O, La1 shares faces with 6 La, 2 Mg and 6 Al, and corners with 12 La. Through its 12 O, La2 shares faces with 6 La, 3 Mg and 5 Al, and corners with 12 La. Through its 6 O, Mg shares faces with 8 La, and corners with 6 Al. Through its 6 O, Al shares faces with 8 La, and corners with 3 Mg and 3 Al (Al–O–Al 180°).", "The magnetic order is undecided, since a rougher run with opposed spins, which are slight within the atomic spheres, ended near or below parallel spins and wasn't followed up.", "Its Fermi level lies about 0.2 eV below a gap of about 3.7 eV, with 1 hole between them for every 15 atoms. The crystal's carriers and moments are those of holes in its anions' p bands. A functional without exact exchange spreads such holes too far, and so can a hybrid on the same symmetric structure. A real crystal would probably trap them, on single anions or in bonds between two, and not be a magnetic metal."]}, "run_times": {"relaxation_and_ground_state": ["The learned potential PET-MAD, first guess at the structure, which DFT may not use (15 atoms): 13 s on 4 vCPUs (AMD EPYC).", "r²SCAN single point, 7 runs (15 atoms): from 9 s (144 k-points, light settings) to 19 s (144 k-points, spin-polarised, light settings) on 4 vCPUs (AMD EPYC), summing to 1.7 min.", "r²SCAN single point, 5 runs (spin-polarised): from 8 s (30 atoms, 72 k-points, light settings) to 12 s (15 atoms, 486 k-points) on 16 vCPUs (AMD EPYC), summing to 49 s.", "r²SCAN relaxation, 3 runs (15 atoms, 6 steps): from 14 s (486 k-points) to 20 s (288 k-points, spin-polarised) on 16 vCPUs (AMD EPYC), summing to 49 s.", "r²SCAN single point with band energies, 2 runs (15 atoms, 486 k-points, spin-polarised): 11 s (bands at 6 k-points) and 18 s (bands at 131 k-points) on 16 vCPUs (AMD EPYC).", "Together these used 42 vCPU-minutes."]}}